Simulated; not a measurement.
{"formula": "Y2InSn2", "space_group": "P4/mbm", "property": "plasma frequency and Fermi velocity", "method": {"name": "r²SCAN", "program": "The DFT code and BoltzTraP2 26.3.1", "known_error": "In our tests on 28 metals, its plasma frequencies missed the measured ones by 13% in the median and were mostly too high, most of all in the magnets Fe and FeSn, at 1.7 and 2.6 times the measured."}, "notes": ["BoltzTraP2 interpolated the bands from 518 irreducible k-points. The sums over the Fermi surface are at 300 K, without spin–orbit coupling. The plasma frequency is Drude's, unscreened. All electrons are taken to have one mean free path λ, which isn't calculated. Correlations that make electrons heavier are left out."], "values": {"plasma_frequency_eV": 3.49, "rms_fermi_velocity_1e5_m_per_s": 5.17, "resistivity_times_mean_free_path_1e-16_ohm_m2": 21.7}, "structure": {"cell": {"a": 7.809, "c": 4.419}, "sites": [["Y", "4g", 0.1757, 0.6757, 0], ["In", "2b", 0, 0, 0.5], ["Sn", "4h", 0.3706, 0.8706, 0.5]], "relaxed_in": "r²SCAN", "starting_structure": "a calculated one from the Alexandria database"}, "ground_state": {"method": "r²SCAN", "program": "dft", "energy_above_hull_meV_per_atom": 68, "magnetic_order": "none"}, "notes_on_the_results": {"notes": ["On their own k-mesh, these sums have 0.47 states per eV and atom at the Fermi level.", "The resistivity times λ is 22.1 × 10⁻¹⁶ Ω m² in the ab plane and 20.9 along c, with a harmonic mean of 21.7."]}, "run_times": {"this_property": ["r²SCAN single point with band energies (10 atoms, 160 k-points, bands at 40 k-points): 17 s on 4 vCPUs (AMD EPYC).", "r²SCAN single point with band energies, 6 runs (10 atoms, 160 k-points): from 8 s (bands at 90 k-points) to 16 s (bands at 320 k-points) on 16 vCPUs (AMD EPYC), summing to 70 s.", "BoltzTraP2, band interpolation and Boltzmann transport, 4 runs (10 atoms, 5 bands): from 3 s (40 irreducible k-points) to 5 s (518 irreducible k-points) on 4 vCPUs (Intel Xeon), summing to 14 s.", "Together these used 21 vCPU-minutes."]}}